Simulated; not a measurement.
{"formula": "CoPd3", "space_group": "Pm-3m", "property": "magnetic moments under pressure", "method": {"name": "r²SCAN, from cells of slightly less and more volume with the shape and atoms relaxed, at 0 K", "program": "dft", "known_error": "In our tests of r²SCAN on three strongly magnetic metals, the net moment's fall with pressure was within 12% of the measured one in two of them, but three times too small in YFe₂, and in 29 crystals whose d ln m/d ln V was 1 or more, another meta-GGA found no magnetic order in half, and typically differed by a factor of two in the rest."}, "notes": ["The remaining notes are on the crystal's structure and ground state.", "r²SCAN puts the magnetic metals Cr, Fe and Co too low in energy beside many of their compounds, so one that has been made can seem unstable, most of all where that element is among its competing phases.", "r²SCAN can give a metal moments that are too large, or that the real one lacks, and can choose the wrong order."], "caution": "Some of these results are doubtful; see the notes after them.", "values": {"log_moment_slope_with_log_volume": 0.27, "hydrostatic_bulk_modulus_GPa": 182}, "structure": {"cell": {"a": 3.847}, "sites": [["Co", "1a", 0, 0, 0], ["Pd", "3c", 0, 0.5, 0.5]], "relaxed_in": "r²SCAN", "starting_structure": "a calculated one from the Materials Project"}, "ground_state": {"method": "r²SCAN", "program": "dft", "energy_above_hull_meV_per_atom": 30, "magnetic_order": "ferromagnetic"}, "notes_on_the_results": {"notes": ["With 2% less and more volume (steps of 0.02 in ln V), and the shape and atoms relaxed, in the same magnetic order, the pressure changes by +3.82 and −3.44 GPa, which is a bulk modulus of 182 GPa.", "The integral of the spin density's size, which is 0.87 μB per atom, changes by −0.59% when squeezed and by +0.50% when stretched, so d ln m/d ln V is 0.27. The net moment changes by −0.016 and +0.014 μB per formula unit.", "Its elastic constants didn't settle whether the structure is mechanically stable, and these results are for it with its symmetry kept.", "The remaining notes are on the crystal's structure and ground state.", "Another structure of this formula, one from Alexandria in space group P4/mmm, lies 25 meV per atom below the crystal."]}, "run_times": {"this_property": ["r²SCAN relaxation in a fixed cell, 3 runs (4 atoms, 3,456 k-points, spin-polarised, 1 step): 9 to 12 s each on 16 vCPUs (AMD EPYC), summing to 30 s."]}}